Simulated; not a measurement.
{"formula": "Sc2Pd8Au", "space_group": "C2/m", "property": "orbital make-up of the electronic states", "method": {"name": "r²SCAN, with Löwdin's projections of the states", "program": "our DFT code", "known_error": "In our tests on 61 crystals, our DFT code and VASP agreed within 0.05 eV on a centre and 1 point on a share nine times in ten, but another choice of orbitals often changes a share by 10 to 60% of itself, and typically moves a centre by 0.1 eV, or by 0.3 for an early metal's d and 0.7 for a metal's p."}, "notes": ["Our DFT code projects the states on free atoms' orbitals, made orthogonal by Löwdin's method, and our own script averages over energy, so counts and shares are approximate.", "A shell's centre is the mean energy of the middle 80% of its filled states, over all its element's atoms, and its marks are the means around their 10% and 90% points. Its count includes its share of the bonds, so a formally empty shell has one too.", "Energies are from the Fermi level, and states are counted down to −12 eV, or −17 for Sc 3d. A shell may have gaps between its marks, so its centre is a mean and needn't be a level. Weight in a distant band can pull a mark far out, and the centre too.", "Densities of states are of both spins, and are converged to about 5%, except beside narrow peaks and in dips. Those at the Fermi level are averaged over about 0.1 eV, so beside a steep edge they take in its tail.", "The rest of the states lies in shells that aren't named, such as most elements' outer s, or in no orbital, as between the atoms. Most metals' empty p shells aren't projected on, so their neighbours' counts and shares take in part of that weight.", "The d shell of Sc is wide enough to take in part of the neighbours' states, so its weight in the filled states and at the Fermi level can be too high.", "These states are calculated without spin–orbit coupling, which would split Au 5d."], "structure": {"cell": {"a": 14.195, "b": 4.061, "c": 6.358, "beta": 107.12}, "sites": [["Sc", "4i", 0.2819, 0, 0.3358], ["Pd", "4i", 0.0961, 0, 0.4532], ["Pd", "4i", 0.1767, 0, 0.9075], ["Pd", "4i", 0.3544, 0, 0.8024], ["Pd", "4i", 0.4584, 0, 0.2755], ["Au", "2a", 0, 0, 0]], "relaxed_in": "r²SCAN", "starting_structure": "a calculated one from the Alexandria database"}, "values": {"filled_shells": {"Sc 3d": {"electrons_per_atom": 1.6, "centre_eV": -2.84, "lower_mark_eV": -4.6, "upper_mark_eV": -0.9}, "Pd 4d": {"electrons_per_atom": 9.4, "centre_eV": -2.76, "lower_mark_eV": -4.6, "upper_mark_eV": -1.0}, "Au 5d": {"electrons_per_atom": 9.7, "centre_eV": -4.24, "lower_mark_eV": -5.4, "upper_mark_eV": -1.7}}, "states_at_the_fermi_level_per_eV_per_atom": 0.36, "mean_states_per_eV_per_atom_in_ranges_from_the_fermi_level": {"−1.5 to 0 eV": 1.06, "−0.3 to 0 eV": 0.3, "0 to 0.3 eV": 0.35, "0 to 1.5 eV": 0.44}, "shares_at_the_fermi_level_percent": {"Pd 4d": 45, "Sc 3d": 14, "Au 5d": 3, "the rest": 38}, "states_at_the_fermi_level_per_eV_per_atom_of_its_element": {"Sc 3d": 0.27, "Pd 4d": 0.22, "Au 5d": 0.12}}, "ground_state": {"method": "r²SCAN", "program": "our DFT code", "energy_above_hull_meV_per_atom": 87, "magnetic_order": "none"}, "notes_on_the_results": {"notes": ["Within 1.5 eV of the Fermi level the density of states, per eV and atom and averaged over about 0.1 eV, is highest (1.74) at the lower end of that range. Within 1.5 eV of the Fermi level it is lowest (0.29) at −0.15 eV."]}, "run_times": {"this_property": ["Our DFT code, r²SCAN single point with density of states (11 atoms, 486 k-points, 3,179-point k-mesh for the density of states): 2.5 min on 16 vCPUs (Intel Xeon)."]}}